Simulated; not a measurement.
{"material": "amorphous SiO₂/largely crystalline HfO₂ with an oxide layer of 75% Dy and 25% Ta", "family": "dipole layers between amorphous silica and largely crystalline hafnia", "design": {"dopant": "Dy", "codopant": "Ta", "share": 25}, "added_cations_1e14_per_cm2": {"Dy": 5.44, "Ta": 1.81}, "method": "Learned potentials made this structure. NEP89 quenched the two films, and PET-MAD relaxed them, and then, with every mass set to 25 u, melted the middle of the stack at 5000 K, held it at 3200 K for 4.5 ps, cooled it to 1400 K in 9 ps and then to 100 K, and relaxed it. r²SCAN in our DFT code at 500 eV (PAW, Γ point, dipole correction) then relaxed it for up to 12 steps, towards 0.12 eV/Å. Atoms tagged 0 stayed where the potentials put them, and those tagged 2 moved as one body. The undoped stacks' and crystalline oxides' values were calculated beforehand in our DFT code, with the same PAW files. A threshold shift is the vacuum step of a blank, which is the same stack with a layer of HfO₂, less this stack's. The learned potential is poor for open 4f shells, so it melted Y in place of Dy, and only the DFT relaxation tells the two apart. There Dy is trivalent, with its 4f electrons held in the core, so their levels are left out of the gap.", "check_against_measurements": "This method missed its check: for six elements, differences between mean shifts were 0.32 V off, where 0.25 was allowed and predicting no change gives 0.44. That supports a large change's direction, and not its size. The other quantities are unchecked. Measured with Dy alone, in other stacks: about −0.25 V from a 1 nm cap, of which an unknown share reached the interface (Van Elshocht et al., Journal of Vacuum Science and Technology B 27, 209, 2009).", "limits": "There is no silicon channel, gate metal or fixed charge, and the layer was put at the interface by hand. The potentials have no explicit long-range electrostatics. PET-MAD's energies favour large dipoles more than r²SCAN's do, so it probably exaggerates differences between layers. The slab's free faces can set its gap. The melt's height is fixed by an assumed volume for each oxide, which the added thickness mostly repeats.", "note": "This is one small glass. Its step scatters from glass to glass by 0.6 to 1.2 V, depending on the layer, so only the mean of many is a prediction. A state's shares are as our DFT code divides it among the atoms, and another division would give other shares.", "caution": "Some of these results are doubtful; see the notes after them.", "zero_of_the_shifts": "The blank only adds HfO₂ to HfO₂, which should shift nothing, yet its vacuum step lies 0.26 ± 0.05 V from that of the stack with no layer, for an unknown cause. So the zero of these shifts is unsure by about that much, and those from the blank were mostly more negative than the measured ones.", "threshold_shift_of_all_cells_V": {"mean": -0.302, "standard_error": 0.072, "cells": 127, "mean_from_the_stack_with_no_layer": -0.039}, "r2SCAN": {"vacuum_step_hafnia_less_silica_eV": -2.546, "slab_gap_eV": 2.938, "highest_filled_state_shares": {"O": 0.95, "Si": 0.03, "Hf": 0.01, "Ta": 0.0, "Dy": 0.01}, "lowest_empty_state_shares": {"O": 0.41, "Si": 0.0, "Hf": 0.57, "Ta": 0.01, "Dy": 0.01}, "threshold_shift_V": 1.812, "largest_force_left_eV_per_angstrom": 0.057, "dopants": {"Dy": {"effective_coordination_number": 5.02, "oxygen_bond_angstrom": 2.25, "share_of_its_oxygens_on_Si": 0.19, "share_of_its_oxygens_on_Hf": 0.69}, "Ta": {"effective_coordination_number": 4.48, "oxygen_bond_angstrom": 1.907, "share_of_its_oxygens_on_Si": 0.2, "share_of_its_oxygens_on_Hf": 0.4}}, "Si_O_Si_bridges": 43, "oxygens_on_one_Si": 10, "O_O_bonds": 0}, "structure_from_the_learned_potentials": {"cell_angstrom": [10.5, 10.5, 30.0], "elements": "O O Si O O O O O O O Si O O O Si Si O O Si Si O O Si Si O O Si O Si Si O Si Si Si Si Si O Si Si O Si O Si O O O O O Si O O O O O O Si O O O O O O O Si O O Si O O O O O O Hf Hf Hf O O O Hf O O O O O Hf O O O Hf Hf Hf O O O Hf O O O O O Hf O O O O O O O Hf O O O O Hf O Hf O O Hf Hf O O O Hf O O O O O Hf O Hf Hf Hf Hf O Hf O O O Hf O Hf O O O Ta Dy O O Dy Ta O O O O O Dy Dy Dy O O O O Dy", "tags": "1010001011010010111101101000001110001111111110101111000010000010000101112211222121112211111212222121121221212212111112122111222222211112111222211111111111111111111111", "positions_angstrom": [[8.356, 8.77, 10.291], [10.096, 2.97, 6.374], [1.107, 9.577, 11.611], [10.276, 7.886, 8.498], [8.275, 9.634, 7.854], [0.673, 5.413, 7.616], [8.131, 4.403, 10.814], [6.567, 9.819, 5.709], [1.171, 6.288, 10.033], [1.09, 3.067, 13.534], [7.968, 6.648, 6.723], [5.658, 3.821, 11.114], [10.433, 0.871, 7.919], [6.603, 4.826, 8.715], [6.311, 7.097, 12.355], [10.237, 1.318, 6.364], [0.642, 5.065, 17.084], [0.075, 3.771, 11.247], [7.988, 1.342, 11.942], [2.239, 5.524, 10.983], [8.426, 7.992, 5.867], [3.782, 1.995, 11.364], [5.292, 2.389, 11.795], [3.906, 7.888, 8.273], [5.12, 8.2, 12.207], [9.047, 0.356, 5.74], [1.273, 0.52, 8.75], [5.052, 3.951, 6.894], [8.095, 9.594, 6.241], [8.754, 8.41, 8.806], [7.013, 7.372, 19.954], [3.813, 8.022, 11.246], [3.13, 2.639, 10.01], [2.573, 0.771, 6.21], [4.541, 2.48, 7.344], [5.128, 10.182, 6.374], [1.064, 0.23, 12.696], [0.422, 4.285, 12.777], [8.743, 8.851, 11.855], [7.755, 7.812, 12.648], [6.659, 4.847, 10.337], [2.507, 8.764, 11.801], [1.858, 6.158, 17.227], [2.749, 4.176, 10.245], [3.563, 6.428, 11.174], [2.347, 10.496, 7.646], [6.408, 1.277, 11.471], [4.578, 6.407, 8.124], [9.323, 3.393, 10.344], [1.614, 5.37, 12.455], [6.419, 6.322, 10.934], [0.585, 2.83, 18.484], [7.896, 7.128, 8.292], [5.435, 1.147, 7.056], [3.135, 2.264, 6.548], [9.962, 4.317, 7.336], [8.836, 1.866, 10.637], [4.354, 2.448, 8.951], [2.32, 7.533, 8.034], [6.473, 6.124, 6.366], [8.878, 5.3, 6.613], [1.109, 0.936, 5.529], [4.129, 8.531, 9.738], [0.96, 6.769, 8.51], [9.624, 3.639, 8.783], [4.681, 8.892, 7.26], [5.628, 5.337, 7.517], [1.835, 1.878, 9.445], [3.78, 10.468, 5.45], [10.333, 8.567, 11.932], [1.159, 7.614, 16.913], [1.014, 10.018, 10.008], [5.818, 5.779, 22.539], [7.073, 2.277, 24.12], [4.918, 6.004, 15.352], [3.762, 2.364, 20.094], [8.542, 5.781, 22.726], [5.819, 2.278, 22.538], [5.781, 0.528, 24.495], [7.182, 7.157, 17.836], [5.78, 7.534, 24.495], [9.613, 0.721, 20.862], [4.414, 4.204, 20.887], [0.174, 5.624, 19.643], [0.526, 4.029, 24.487], [9.658, 7.529, 23.013], [9.478, 3.76, 20.92], [8.831, 8.65, 18.225], [5.632, 5.763, 18.32], [2.001, 3.393, 16.91], [9.542, 3.739, 17.308], [7.076, 9.276, 24.12], [3.36, 2.775, 18.226], [3.294, 2.28, 22.735], [5.822, 9.274, 22.537], [9.656, 4.029, 23.012], [0.527, 0.529, 24.488], [7.331, 10.335, 19.888], [8.543, 9.278, 22.727], [8.145, 2.333, 13.187], [8.266, 2.386, 18.386], [4.406, 7.532, 23.025], [0.567, 9.554, 19.224], [8.223, 7.527, 24.543], [2.968, 4.029, 24.547], [4.617, 7.566, 20.896], [5.78, 4.032, 24.496], [4.474, 0.199, 15.046], [8.221, 4.029, 24.539], [1.818, 9.278, 24.12], [2.585, 6.114, 18.676], [0.526, 7.529, 24.488], [6.641, 6.665, 16.036], [2.022, 3.676, 20.674], [5.551, 5.781, 20.324], [5.29, 2.592, 13.427], [0.536, 2.371, 20.371], [0.569, 5.773, 22.531], [5.952, 5.991, 13.533], [1.82, 5.777, 24.119], [7.075, 5.779, 24.12], [0.229, 2.676, 16.083], [4.418, 0.278, 20.893], [6.092, 1.594, 16.551], [9.657, 0.53, 23.014], [3.291, 9.282, 22.734], [2.967, 0.53, 24.55], [3.292, 5.781, 22.733], [0.566, 2.277, 22.533], [8.223, 0.528, 24.542], [4.407, 0.53, 23.026], [3.954, 7.634, 15.684], [8.833, 5.682, 20.237], [9.127, 9.308, 20.145], [5.545, 9.192, 20.006], [4.408, 4.032, 23.023], [9.437, 7.541, 20.958], [2.432, 9.503, 20.512], [7.112, 4.521, 20.376], [0.568, 9.274, 22.532], [8.539, 2.278, 22.726], [1.82, 2.279, 24.119], [2.966, 7.529, 24.548], [1.847, 5.764, 20.509], [9.651, 4.945, 13.506], [6.057, 9.05, 17.905], [8.008, 3.848, 16.09], [0.369, 9.324, 17.322], [7.755, 4.257, 13.979], [5.674, 2.268, 19.406], [3.666, 9.261, 18.992], [3.954, 9.394, 16.714], [4.79, 2.006, 15.16], [2.052, 1.031, 20.377], [1.922, 7.684, 20.944], [2.903, 5.291, 16.267], [1.785, 10.26, 16.612], [8.437, 5.55, 18.232], [7.497, 2.265, 20.559], [1.016, 1.287, 14.516], [7.61, 0.322, 17.532], [9.559, 10.329, 16.437], [8.436, 10.347, 12.372], [5.211, 3.973, 15.75], [2.929, 2.31, 15.466], [6.309, 3.619, 17.657]]}, "structure_after_r2SCAN": {"cell_angstrom": [10.5, 10.5, 30.0], "elements": "O O Si O O O O O O O Si O O O Si Si O O Si Si O O Si Si O O Si O Si Si O Si Si Si Si Si O Si Si O Si O Si O O O O O Si O O O O O O Si O O O O O O O Si O O Si O O O O O O Hf Hf Hf O O O Hf O O O O O Hf O O O Hf Hf Hf O O O Hf O O O O O Hf O O O O O O O Hf O O O O Hf O Hf O O Hf Hf O O O Hf O O O O O Hf O Hf Hf Hf Hf O Hf O O O Hf O Hf O O O Ta Dy O O Dy Ta O O O O O Dy Dy Dy O O O O Dy", "tags": "1010001011010010111101101000001110001111111110101111000010000010000101112211222121112211111212222121121221212212111112122111222222211112111222211111111111111111111111", "positions_angstrom": [[8.379, 8.808, 10.289], [10.096, 2.97, 6.374], [1.146, 9.598, 11.616], [10.276, 7.886, 8.498], [8.275, 9.634, 7.854], [0.673, 5.413, 7.616], [8.149, 4.421, 10.848], [6.567, 9.819, 5.709], [1.187, 6.306, 10.037], [1.29, 3.038, 13.408], [7.968, 6.648, 6.723], [5.642, 3.92, 11.049], [10.433, 0.871, 7.919], [6.603, 4.826, 8.715], [6.372, 7.179, 12.288], [10.237, 1.318, 6.364], [1.023, 5.336, 16.977], [0.119, 3.826, 11.227], [8.026, 1.399, 11.97], [2.297, 5.548, 10.94], [8.426, 7.992, 5.867], [3.821, 2.056, 11.377], [5.329, 2.5, 11.756], [3.906, 7.888, 8.273], [5.154, 8.246, 12.169], [9.047, 0.356, 5.74], [1.273, 0.52, 8.75], [5.052, 3.951, 6.894], [8.095, 9.594, 6.241], [8.754, 8.41, 8.806], [7.512, 7.698, 19.751], [3.84, 8.048, 11.212], [3.139, 2.648, 10.007], [2.573, 0.771, 6.21], [4.541, 2.48, 7.344], [5.128, 10.182, 6.374], [1.138, 0.234, 12.722], [0.569, 4.277, 12.744], [8.783, 8.911, 11.843], [7.804, 7.87, 12.64], [6.695, 4.903, 10.317], [2.532, 8.757, 11.797], [2.227, 6.451, 17.023], [2.766, 4.194, 10.197], [3.625, 6.453, 11.098], [2.347, 10.496, 7.646], [6.455, 1.388, 11.476], [4.578, 6.407, 8.124], [9.358, 3.424, 10.352], [1.728, 5.387, 12.431], [6.5, 6.397, 10.882], [0.981, 3.152, 18.333], [7.896, 7.128, 8.292], [5.435, 1.147, 7.056], [3.135, 2.264, 6.548], [9.962, 4.317, 7.336], [8.898, 1.901, 10.679], [4.354, 2.448, 8.951], [2.32, 7.533, 8.034], [6.473, 6.124, 6.366], [8.878, 5.3, 6.613], [1.109, 0.936, 5.529], [4.145, 8.575, 9.716], [0.96, 6.769, 8.51], [9.624, 3.639, 8.783], [4.681, 8.892, 7.26], [5.628, 5.337, 7.517], [1.845, 1.87, 9.463], [3.78, 10.468, 5.45], [10.362, 8.609, 11.949], [1.428, 7.85, 16.687], [1.024, 10.022, 10.015], [6.332, 6.221, 22.387], [7.587, 2.719, 23.968], [5.225, 6.216, 15.338], [4.21, 2.783, 19.973], [9.055, 6.223, 22.574], [6.332, 2.72, 22.386], [6.295, 0.97, 24.343], [7.609, 7.459, 17.622], [6.293, 7.976, 24.343], [10.084, 1.157, 20.713], [4.87, 4.649, 20.74], [0.656, 6.114, 19.513], [1.04, 4.472, 24.335], [10.171, 7.972, 22.862], [9.975, 4.194, 20.759], [9.308, 9.069, 18.056], [6.071, 6.085, 18.159], [2.36, 3.65, 16.785], [9.898, 4.036, 17.119], [7.589, 9.718, 23.968], [3.801, 3.172, 18.106], [3.807, 2.722, 22.583], [6.335, 9.717, 22.385], [10.169, 4.472, 22.86], [1.041, 0.971, 24.336], [7.814, 10.716, 19.692], [9.057, 9.721, 22.575], [8.205, 2.37, 13.235], [8.668, 2.679, 18.236], [4.919, 7.974, 22.873], [1.053, 9.921, 19.058], [8.736, 7.97, 24.392], [3.481, 4.472, 24.395], [5.136, 7.987, 20.744], [6.293, 4.474, 24.344], [4.911, 0.399, 14.842], [8.734, 4.472, 24.387], [2.332, 9.72, 23.968], [3.018, 6.527, 18.442], [1.039, 7.971, 24.336], [7.012, 6.932, 15.863], [2.476, 4.112, 20.498], [6.058, 6.175, 20.169], [5.416, 2.839, 13.36], [1.002, 2.798, 20.229], [1.083, 6.216, 22.379], [6.053, 6.081, 13.474], [2.333, 6.219, 23.967], [7.588, 6.222, 23.968], [0.565, 2.95, 15.958], [4.896, 0.673, 20.746], [6.391, 1.801, 16.516], [10.17, 0.972, 22.862], [3.804, 9.724, 22.583], [3.48, 0.972, 24.398], [3.805, 6.223, 22.581], [1.08, 2.72, 22.381], [8.736, 0.97, 24.39], [4.921, 0.972, 22.874], [4.256, 7.838, 15.744], [9.304, 6.126, 20.056], [9.634, 9.741, 19.973], [6.033, 9.595, 19.826], [4.921, 4.474, 22.871], [9.888, 7.992, 20.81], [2.928, 9.931, 20.353], [7.607, 4.913, 20.244], [1.082, 9.717, 22.381], [9.053, 2.721, 22.574], [2.334, 2.721, 23.967], [3.479, 7.972, 24.396], [2.359, 6.206, 20.307], [9.834, 4.928, 13.54], [6.544, 9.37, 17.732], [8.295, 4.09, 15.991], [0.792, 9.58, 17.162], [7.884, 4.365, 13.878], [6.118, 2.667, 19.358], [4.173, 9.677, 18.843], [4.442, 9.686, 16.582], [5.078, 2.202, 15.097], [2.512, 1.446, 20.249], [2.434, 8.111, 20.802], [3.23, 5.504, 16.086], [2.267, 10.458, 16.493], [8.91, 5.929, 18.06], [8.0, 2.665, 20.414], [1.236, 1.332, 14.524], [8.09, 0.64, 17.323], [10.086, 10.651, 16.181], [8.442, 10.392, 12.38], [5.537, 4.185, 15.668], [3.228, 2.417, 15.431], [6.654, 3.864, 17.542]]}, "notes_on_the_results": {"known_limit": "Where our DFT code holds a lanthanide's 4f shell in the core, it uses pslibrary's PAW files with an added f projector. That projector was set by agreement with VASP, so a repeat in VASP isn't wholly independent. "}, "run_times": ["melt and quench of 2 cells with the learned potential PET-MAD, 64 runs (166 atoms): 2,088 to 6,981 s each on 4 vCPUs (AMD EPYC, Intel Xeon).", "r²SCAN relaxation in our DFT code, 127 runs (166 atoms): 126 to 1,321 s each on 16 vCPUs (AMD EPYC, Intel Xeon).", "HSE06 single point in our DFT code, 4 runs (166 atoms): 553 to 970 s each on 16 vCPUs (AMD EPYC, Intel Xeon)."]}